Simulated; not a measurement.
{"series": "Capture at the (+1/0) level of defects on a site of Mg in rock-salt MgO", "what_changes": "the atom that is put in", "about": "These values are gathered from the members' own records, and the series may have further members that aren't given here. A pair of members is compared in the methods that have both. The methods disagree on it if two put it in opposite orders, each by more than any stated margin, and it's otherwise too close to tell if one is within that margin. Signs are counted likewise. A percentage is null where the mean size is within the margin. Agreement between methods doesn't show that they're right.", "quantities": [{"quantity": "the level above the valence band, in eV", "methods_and_checks": ["DFT, in supercells of 120 to 224 sites, with the screened hybrid HSE06, r²SCAN with 1/ε∞ of exact exchange (DD-r²SCAN), the middle-range hybrid HISS and plain r²SCAN. Each has its own band edges and its own curves, along the line between the two charges' minima. A small v is a vacancy. HSE06's levels passed their lab check, missing 55 measured ones, mostly in Si, Ge and GaN, by 0.13 eV on average (10% of the gap), while HISS's and r²SCAN's failed it. HSE06's differences within a host missed by 0.14 eV, nearly their own mean size, its only three in oxides were about 0.4 eV too shallow, and no gate oxide or silicon nitride was checked."], "members": [{"member": "v_Mg", "note": "Its own record has further notes. It's outside the gap in r²SCAN.", "r²SCAN": -0.08}, {"member": "B_Mg", "HSE06": 5.69, "DD-r²SCAN": 6.76, "HISS": 6.38, "r²SCAN": 4.74}, {"member": "Sc_Mg", "HSE06": 6.26, "DD-r²SCAN": 7.32, "HISS": 6.81, "r²SCAN": 5.55}, {"member": "Ti_Mg", "note": "Its own record has further notes.", "HSE06": 4.95, "DD-r²SCAN": 5.89, "HISS": 5.45, "r²SCAN": 4.22}, {"member": "V_Mg", "HSE06": 3.71, "DD-r²SCAN": 4.56, "HISS": 4.18, "r²SCAN": 3.01}, {"member": "Cr_Mg", "HSE06": 4.47, "DD-r²SCAN": 5.44, "HISS": 4.89, "r²SCAN": 4.05}, {"member": "Mn_Mg", "HSE06": 2.66, "DD-r²SCAN": 3.38, "HISS": 3.04, "r²SCAN": 2.23}, {"member": "Fe_Mg", "note": "Its own record has further notes.", "HSE06": 2.99, "DD-r²SCAN": 4.14, "HISS": 3.28, "r²SCAN": 2.52}, {"member": "Ni_Mg", "note": "Its own record has further notes.", "DD-r²SCAN": 1.45, "HISS": 1.28, "r²SCAN": 0.72}, {"member": "Cu_Mg", "HSE06": 1.39, "DD-r²SCAN": 2.2, "HISS": 1.63}, {"member": "Zn_Mg", "note": "It's outside the gap in r²SCAN.", "HSE06": 0.08, "DD-r²SCAN": 0.8}, {"member": "Ga_Mg", "note": "0 is never the stable charge.", "HSE06": 5.92, "DD-r²SCAN": 7.31, "HISS": 6.82, "r²SCAN": 5.1}, {"member": "Ge_Mg", "note": "+1 is never the stable charge.", "HSE06": 3.67, "DD-r²SCAN": 4.92, "HISS": 4.33, "r²SCAN": 2.92}, {"member": "Zr_Mg", "HSE06": 5.87, "DD-r²SCAN": 6.98, "HISS": 6.57, "r²SCAN": 5.08}, {"member": "Nb_Mg", "note": "Its own record has further notes.", "HSE06": 4.66, "DD-r²SCAN": 5.68, "HISS": 5.31, "r²SCAN": 3.87}, {"member": "Tc_Mg", "note": "Its own record has further notes.", "HSE06": 4.1, "DD-r²SCAN": 5.23, "HISS": 4.7, "r²SCAN": 3.42}, {"member": "Rh_Mg", "HSE06": 3.73, "DD-r²SCAN": 4.58, "HISS": 4.2, "r²SCAN": 3.05}, {"member": "Pd_Mg", "HSE06": 2.24, "DD-r²SCAN": 2.9, "HISS": 2.61}, {"member": "Ag_Mg", "HSE06": 1.64, "DD-r²SCAN": 2.55, "HISS": 2.02, "r²SCAN": 1.16}, {"member": "Cd_Mg", "note": "It's outside the gap in r²SCAN.", "DD-r²SCAN": 1.04, "r²SCAN": -0.05}, {"member": "Sn_Mg", "note": "+1 is never the stable charge.", "HSE06": 4.32, "DD-r²SCAN": 5.61, "HISS": 5.09, "r²SCAN": 3.59}, {"member": "Hf_Mg", "HSE06": 6.36, "DD-r²SCAN": 7.51, "HISS": 7.11, "r²SCAN": 5.52}, {"member": "Re_Mg", "note": "Its own record has further notes.", "HSE06": 4.62, "DD-r²SCAN": 5.78, "HISS": 5.31, "r²SCAN": 3.88}, {"member": "Os_Mg", "note": "Its own record has further notes.", "HSE06": 3.54, "DD-r²SCAN": 4.64, "HISS": 4.21, "r²SCAN": 2.82}, {"member": "Pt_Mg", "note": "Its own record has further notes.", "HSE06": 3.31, "DD-r²SCAN": 4.14, "HISS": 3.87, "r²SCAN": 2.56}, {"member": "Au_Mg", "note": "Its own record has further notes.", "HSE06": 2.41, "DD-r²SCAN": 3.42, "HISS": 2.94, "r²SCAN": 1.82}, {"member": "Hg_Mg", "DD-r²SCAN": 1.89, "HISS": 1.43}, {"member": "Pb_Mg", "HSE06": 3.1, "DD-r²SCAN": 4.21, "HISS": 3.72, "r²SCAN": 2.36}]}, {"quantity": "the mean of the two charges' relaxation energies, in eV", "methods_and_checks": ["DFT, in supercells of 120 to 224 sites, with the screened hybrid HSE06, r²SCAN with 1/ε∞ of exact exchange (DD-r²SCAN), the middle-range hybrid HISS and plain r²SCAN. Each has its own band edges and its own curves, along the line between the two charges' minima. A small v is a vacancy. These missed their lab check: 20 in HSE06, mostly in GaN, were too large by 0.17 eV on average (53% of their mean), as an offset and not a factor, though changes within a host were good to 28%."], "members": [{"member": "v_Mg", "note": "Its own record has further notes. HSE06's rests on an extended curve.", "HSE06": 0.92, "DD-r²SCAN": 1.35}, {"member": "B_Mg", "note": "HSE06's, DD-r²SCAN's, HISS's and r²SCAN's rest on an extended curve.", "HSE06": 1.91, "HISS": 2.11, "r²SCAN": 1.86}, {"member": "Sc_Mg", "note": "HSE06's and r²SCAN's rest on an extended curve.", "HSE06": 1.29, "DD-r²SCAN": 1.38, "HISS": 1.38}, {"member": "Ti_Mg", "note": "Its own record has further notes.", "DD-r²SCAN": 1.39, "HISS": 1.39, "r²SCAN": 1.25}, {"member": "V_Mg", "HSE06": 1.28, "r²SCAN": 1.25}, {"member": "Cr_Mg", "HSE06": 1.69, "DD-r²SCAN": 1.79, "HISS": 1.81, "r²SCAN": 1.56}, {"member": "Mn_Mg", "HSE06": 1.7, "DD-r²SCAN": 1.82, "HISS": 1.86, "r²SCAN": 1.56}, {"member": "Fe_Mg", "note": "Its own record has further notes.", "HSE06": 1.23, "DD-r²SCAN": 1.33, "HISS": 1.32, "r²SCAN": 1.14}, {"member": "Ni_Mg", "note": "Its own record has further notes. r²SCAN's rests on an extended curve.", "HSE06": 1.42, "DD-r²SCAN": 1.47, "HISS": 1.59, "r²SCAN": 1.25}, {"member": "Cu_Mg", "HISS": 1.29, "r²SCAN": 1.08}, {"member": "Zn_Mg", "note": "HSE06's, HISS's and r²SCAN's rest on an extended curve.", "HSE06": 0.84}, {"member": "Ga_Mg", "note": "0 is never the stable charge. HSE06's, DD-r²SCAN's, HISS's and r²SCAN's rest on an extended curve.", "HSE06": 1.64, "DD-r²SCAN": 1.91, "r²SCAN": 1.56}, {"member": "Ge_Mg", "note": "+1 is never the stable charge.", "DD-r²SCAN": 1.72}, {"member": "Zr_Mg", "note": "HSE06's and r²SCAN's rest on an extended curve.", "HSE06": 1.25, "HISS": 1.3}, {"member": "Nb_Mg", "note": "Its own record has further notes.", "HSE06": 1.24, "r²SCAN": 1.21}, {"member": "Tc_Mg", "note": "Its own record has further notes.", "HSE06": 1.2, "DD-r²SCAN": 1.28, "r²SCAN": 1.16}, {"member": "Rh_Mg", "HSE06": 1.63, "DD-r²SCAN": 1.73, "HISS": 1.75}, {"member": "Pd_Mg", "HSE06": 1.48, "DD-r²SCAN": 1.6, "HISS": 1.63, "r²SCAN": 1.32}, {"member": "Ag_Mg", "DD-r²SCAN": 1.22, "HISS": 1.23, "r²SCAN": 1.04}, {"member": "Cd_Mg", "note": "HSE06's and r²SCAN's rest on an extended curve.", "HSE06": 0.84, "HISS": 0.95}, {"member": "Sn_Mg", "note": "+1 is never the stable charge.", "HSE06": 1.36, "HISS": 1.52}, {"member": "Hf_Mg", "note": "HSE06's, HISS's and r²SCAN's rest on an extended curve.", "HSE06": 1.25, "DD-r²SCAN": 1.32}, {"member": "Re_Mg", "note": "Its own record has further notes.", "HSE06": 1.21, "DD-r²SCAN": 1.28}, {"member": "Os_Mg", "note": "Its own record has further notes.", "DD-r²SCAN": 1.25, "r²SCAN": 1.14}, {"member": "Pt_Mg", "note": "Its own record has further notes.", "DD-r²SCAN": 1.82}, {"member": "Au_Mg", "note": "Its own record has further notes.", "HSE06": 1.3, "HISS": 1.43, "r²SCAN": 1.21}, {"member": "Hg_Mg", "note": "r²SCAN's rests on an extended curve.", "HSE06": 1.05, "HISS": 1.2, "r²SCAN": 0.91}, {"member": "Pb_Mg", "DD-r²SCAN": 1.29}]}, {"quantity": "the classical barrier to capturing an electron, in eV, where the level is in the gap and the curves give one under 2.5", "methods_and_checks": ["DFT, in supercells of 120 to 224 sites, with the screened hybrid HSE06, r²SCAN with 1/ε∞ of exact exchange (DD-r²SCAN), the middle-range hybrid HISS and plain r²SCAN. Each has its own band edges and its own curves, along the line between the two charges' minima. A small v is a vacancy. These missed their lab check: half of 16 in HSE06 were 0.12 to 2.3 eV where the measured activation energy is under 0.09, so a high one doesn't show that the real capture is slow."], "members": [{"member": "v_Mg", "note": "Its own record has further notes. HSE06's is over 2.5. In HSE06 the carrier moves to other atoms on the way to the conduction band, and the curves follow it."}, {"member": "B_Mg", "note": "HSE06's, DD-r²SCAN's, HISS's and r²SCAN's rest on an extended curve.", "DD-r²SCAN": 0.01, "HISS": 0.05}, {"member": "Sc_Mg", "note": "HSE06's, DD-r²SCAN's, HISS's and r²SCAN's rest on an extended curve.", "DD-r²SCAN": 0.0, "HISS": 0.03}, {"member": "Ti_Mg", "note": "Its own record has further notes. HSE06's, DD-r²SCAN's, HISS's and r²SCAN's rest on an extended curve.", "HSE06": 0.01, "r²SCAN": 0.01}, {"member": "V_Mg", "note": "r²SCAN's rests on an extended curve."}, {"member": "Cr_Mg", "note": "HSE06's, DD-r²SCAN's, HISS's and r²SCAN's rest on an extended curve.", "HSE06": 0.02, "r²SCAN": 0.0}, {"member": "Mn_Mg", "note": "r²SCAN's rests on an extended curve."}, {"member": "Fe_Mg", "note": "Its own record has further notes. HSE06's, DD-r²SCAN's, HISS's and r²SCAN's rest on an extended curve."}, {"member": "Ni_Mg", "note": "Its own record has further notes."}, {"member": "Cu_Mg", "note": "HSE06's is over 2.5. r²SCAN's rests on an extended curve."}, {"member": "Zn_Mg", "note": "HSE06's is over 2.5."}, {"member": "Ga_Mg", "note": "0 is never the stable charge. HSE06's, DD-r²SCAN's, HISS's and r²SCAN's rest on an extended curve.", "DD-r²SCAN": 0.04}, {"member": "Ge_Mg", "note": "+1 is never the stable charge. HSE06's and r²SCAN's rest on an extended curve."}, {"member": "Zr_Mg", "note": "HSE06's, DD-r²SCAN's, HISS's and r²SCAN's rest on an extended curve.", "HSE06": 0.07, "DD-r²SCAN": 0.02, "HISS": 0.0, "r²SCAN": 0.07}, {"member": "Nb_Mg", "note": "Its own record has further notes.", "HSE06": 0.08, "r²SCAN": 0.07}, {"member": "Tc_Mg", "note": "Its own record has further notes. HSE06's, DD-r²SCAN's, HISS's and r²SCAN's rest on an extended curve."}, {"member": "Rh_Mg", "note": "HSE06's, DD-r²SCAN's, HISS's and r²SCAN's rest on an extended curve."}, {"member": "Pd_Mg"}, {"member": "Ag_Mg", "note": "HSE06's is over 2.5."}, {"member": "Cd_Mg", "note": "HSE06's is over 2.5."}, {"member": "Sn_Mg", "note": "+1 is never the stable charge. DD-r²SCAN's and HISS's rest on an extended curve."}, {"member": "Hf_Mg", "note": "HSE06's, HISS's and r²SCAN's rest on an extended curve.", "DD-r²SCAN": 0.01, "HISS": 0.07}, {"member": "Re_Mg", "note": "Its own record has further notes. HSE06's, DD-r²SCAN's and HISS's rest on an extended curve."}, {"member": "Os_Mg", "note": "Its own record has further notes."}, {"member": "Pt_Mg", "note": "Its own record has further notes."}, {"member": "Au_Mg", "note": "Its own record has further notes. HSE06's, HISS's and r²SCAN's rest on an extended curve."}, {"member": "Hg_Mg", "note": "HSE06's is over 2.5."}, {"member": "Pb_Mg"}]}, {"quantity": "the classical barrier to capturing a hole, in eV, where the level is in the gap and the curves give one under 2.5", "methods_and_checks": ["DFT, in supercells of 120 to 224 sites, with the screened hybrid HSE06, r²SCAN with 1/ε∞ of exact exchange (DD-r²SCAN), the middle-range hybrid HISS and plain r²SCAN. Each has its own band edges and its own curves, along the line between the two charges' minima. A small v is a vacancy. These missed their lab check: half of 16 in HSE06 were 0.12 to 2.3 eV where the measured activation energy is under 0.09, so a high one doesn't show that the real capture is slow."], "members": [{"member": "v_Mg", "note": "Its own record has further notes. HSE06's, DD-r²SCAN's and HISS's rest on an extended curve.", "HSE06": 0.09, "DD-r²SCAN": 0.0, "HISS": 0.06}, {"member": "B_Mg"}, {"member": "Sc_Mg", "note": "HSE06's is over 2.5."}, {"member": "Ti_Mg", "note": "Its own record has further notes. HSE06's is over 2.5. r²SCAN's rests on an extended curve."}, {"member": "V_Mg", "note": "r²SCAN's rests on an extended curve."}, {"member": "Cr_Mg"}, {"member": "Mn_Mg", "note": "HSE06's, DD-r²SCAN's, HISS's and r²SCAN's rest on an extended curve."}, {"member": "Fe_Mg", "note": "Its own record has further notes."}, {"member": "Ni_Mg", "note": "Its own record has further notes. HSE06's, DD-r²SCAN's, HISS's and r²SCAN's rest on an extended curve.", "HSE06": 0.02, "DD-r²SCAN": 0.0, "HISS": 0.01, "r²SCAN": 0.04}, {"member": "Cu_Mg", "note": "r²SCAN's rests on an extended curve.", "HSE06": 0.02, "HISS": 0.04, "r²SCAN": 0.01}, {"member": "Zn_Mg", "note": "HSE06's and DD-r²SCAN's rest on an extended curve.", "DD-r²SCAN": 0.0}, {"member": "Ga_Mg", "note": "0 is never the stable charge. HSE06's is over 2.5."}, {"member": "Ge_Mg", "note": "+1 is never the stable charge."}, {"member": "Zr_Mg", "note": "HSE06's is over 2.5."}, {"member": "Nb_Mg", "note": "Its own record has further notes. HSE06's and r²SCAN's rest on an extended curve."}, {"member": "Tc_Mg", "note": "Its own record has further notes. HSE06's, HISS's and r²SCAN's rest on an extended curve."}, {"member": "Rh_Mg"}, {"member": "Pd_Mg", "note": "HSE06's, DD-r²SCAN's, HISS's and r²SCAN's rest on an extended curve.", "r²SCAN": 0.03}, {"member": "Ag_Mg", "note": "r²SCAN's rests on an extended curve.", "HSE06": 0.09, "r²SCAN": 0.01}, {"member": "Cd_Mg", "note": "DD-r²SCAN's rests on an extended curve.", "HSE06": 0.08, "DD-r²SCAN": 0.01, "HISS": 0.04}, {"member": "Sn_Mg", "note": "+1 is never the stable charge."}, {"member": "Hf_Mg", "note": "HSE06's is over 2.5."}, {"member": "Re_Mg", "note": "Its own record has further notes. HSE06's and r²SCAN's rest on an extended curve."}, {"member": "Os_Mg", "note": "Its own record has further notes. HSE06's, DD-r²SCAN's, HISS's and r²SCAN's rest on an extended curve."}, {"member": "Pt_Mg", "note": "Its own record has further notes. HSE06's, DD-r²SCAN's, HISS's and r²SCAN's rest on an extended curve."}, {"member": "Au_Mg", "note": "Its own record has further notes."}, {"member": "Hg_Mg", "note": "HISS's and r²SCAN's rest on an extended curve.", "HSE06": 0.0, "HISS": 0.03, "r²SCAN": 0.04}, {"member": "Pb_Mg"}]}]}